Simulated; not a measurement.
{"formula": "ZrNi", "space_group": "Cmcm", "property": "the elastic constants, and the bulk, shear and Young's moduli, in HSE06+D3", "method": {"name": "small strains in HSE06, starting from the crystal as relaxed in HSE06+D3", "program": "dft", "run_in": "HSE06+D3", "as_run": ["The DFT code strained the relaxed crystal in HSE06+D3. Its stresses are corrected for a coarse k-mesh by runs of r²SCAN+rVV10. r²SCAN has next to no gap there, so that correction is rough."], "in_general": "The crystal is relaxed in HSE06, with D3 dispersion if its ground state is in HSE06+D3 or has layers, chains or molecules, and strained slightly along each independent direction, in its magnetic order. Each cell's atoms are relaxed on a coarse k-mesh, and r²SCAN's change of stress on a fine one corrects for that, except in magnetic, correlated or nearly gapless insulators. The moduli are Hill's means at 0 K. The DFT code relaxes the crystal and each strained cell's atoms, and gives the stresses. Our own scripts combine them and fit the constants."}, "caution": "Some of these results are doubtful; see the notes after them.", "structure": {"cell": {"a": 3.166, "b": 9.869, "c": 4.013}, "sites": [["Zr", "4c", 0, 0.1384, 0.25], ["Ni", "4c", 0, 0.4159, 0.25]], "relaxed_in": "HSE06+D3", "starting_structure": "a measured one from the Crystallography Open Database"}, "values": {"bulk_modulus_in_HSE06+D3_in_GPa": 163, "shear_modulus_in_HSE06+D3_in_GPa": 37, "Young's_modulus_in_HSE06+D3_in_GPa": 102}, "notes_on_the_results": {"notes": ["The DFT code strained the relaxed crystal in HSE06+D3. Its stresses are corrected for a coarse k-mesh by runs of r²SCAN+rVV10. r²SCAN has next to no gap there, so that correction is rough.", "Elastic constants in GPa (atoms relaxed under strains of about 2%, x along a and y in the plane of a and b): C₁₁ = 221, C₁₂ = 105, C₁₃ = 144, C₂₂ = 243, C₂₃ = 137, C₃₃ = 241, C₄₄ = 112, C₅₅ = 80.4, C₆₆ = 3.0.", "A polycrystal, by Hill's mean: bulk modulus 163 GPa, shear modulus 36.6 GPa, Young's modulus 102 GPa, Poisson's ratio 0.40. The crystal is so anisotropic that the mean is only a rough guide, since Reuss's and Voigt's bounds put the shear modulus between 12.8 and 60.4 GPa.", "With 576 k-points on the coarse mesh in place of 384, the bulk and shear moduli are 163 and 39.2 GPa, and single strains' stiffnesses move by up to 48%.", "Held at the hybrid's lattice and not its own, and with its atoms relaxed, r²SCAN+rVV10 gives a bulk modulus of 179 GPa and a shear modulus of 38.1 GPa."], "on_the_method": {"caveats": ["With 576 k-points on the coarse mesh in place of 384, the bulk and shear moduli are 163 and 39.2 GPa, and single strains' stiffnesses move by up to 48%."]}}, "run_times": {"this_calculation": ["r²SCAN+rVV10 relaxation in a fixed cell for the elastic constants, 7 runs (4 atoms, 9,522 k-points): from 59 s to 3.7 min (both of those: 5 steps) on 16 vCPUs, summing to 14 min.", "HSE06+D3 relaxation in a fixed cell for the elastic constants, 6 runs (4 atoms, 384 k-points): from 3.0 min (6 steps) to 4.8 min (5 steps) on 16 vCPUs, summing to 21 min.", "r²SCAN+rVV10 single point for the elastic constants, 12 runs (4 atoms): from 6 s (384 k-points) to 11 s (576 k-points) on 4 vCPUs (AMD EPYC), summing to 97 s.", "r²SCAN+rVV10 single point for the elastic constants, 6 runs (4 atoms, 9,522 k-points): 20 to 58 s each on 16 vCPUs, summing to 3.8 min.", "HSE06+D3 single point for the elastic constants, 6 runs (4 atoms, 576 k-points): 2.1 to 3.8 min each on 16 vCPUs, summing to 16 min.", "Together these used 15 vCPU-hours."]}}